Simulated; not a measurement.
{"formula": "Ag2ZrF6", "space_group": "P4_2/mnm", "property": "elastic stiffness", "method": {"name": "r²SCAN, from the stresses under small strains with the atoms relaxed, at 0 K", "program": "dft", "known_error": "In our tests of r²SCAN on semiconductors and insulators without moments, the bulk modulus was typically 6% from the measured one (167 crystals), and the shear modulus 4%, mostly too high (57)."}, "notes": ["The remaining notes are on the crystal's structure and ground state.", "r²SCAN puts Cu's and Ag's filled d levels too high, so such a compound's gap is typically 1 to 2 eV too narrow, and can close."], "caution": "Some of these results are doubtful; see the notes after them.", "structure": {"cell": {"a": 5.303, "c": 10.72}, "sites": [["Ag", "4e", 0, 0, 0.337], ["Zr", "2a", 0, 0, 0], ["F", "4f", 0.2686, 0.2686, 0], ["F", "8j", 0.3159, 0.3159, 0.3622]], "relaxed_in": "r²SCAN", "starting_structure": "a calculated one from the Alexandria database"}, "values": {"bulk_modulus_GPa": null, "shear_modulus_GPa": null, "young_modulus_GPa": null, "poisson_ratio": null, "elastically_stable": null, "elastic_constants_GPa": null, "density_g_per_cm3": 4.64}, "ground_state": {"method": "r²SCAN", "program": "dft", "energy_above_hull_meV_per_atom": 53, "magnetic_order": "none"}, "notes_on_the_results": {"notes": ["A strain of about 1% moves atoms by up to 0.23 Å, too far for the stresses to be taken as linear in it, so there are no reliable elastic constants. The crystal is very soft along that motion, or unstable. Atoms of the site F1, counting that element's sites in the structure's order, move furthest, one of them roughly along [1−10], under the strain ε₂ = −1%, ε₅ = +1.5% (x along a and y in the plane of a and b).", "A linear fit to the stresses all the same gives, in GPa, C₁₁ = 26.3, C₁₂ = 19.7, C₁₃ = 39.3, C₃₃ = 76.4, C₄₄ = 3.2, C₆₆ = 28.4 (atoms relaxed under strains of about 1%, x along a and y in the plane of a and b). Hill's mean of those gives a bulk modulus of 23.2 GPa and a shear modulus of 6.2 GPa. These numbers may be far off, and don't count as results.", "The remaining notes are on the crystal's structure and ground state.", "The crystal lies 53 meV per atom above another structure of this formula, one built by analogy with a form of K₂ZrF₆, in space group C2/c."]}, "run_times": {"this_property": ["r²SCAN relaxation in a fixed cell for the elastic constants, 4 runs (18 atoms, 64 k-points): from 12 s (4 steps) to 38 s (9 steps) on 16 vCPUs (AMD EPYC), summing to 86 s."]}}